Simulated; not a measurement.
{"formula": "Cs3Li2CeBr8", "space_group": "P-3m1", "property": "band gap", "method": {"name": "HSE06, without phonons or spin–orbit coupling", "program": "dft", "known_error": "We have no test on such magnets, and in our tests on 44 magnetic insulators of 3d metals HSE06 missed the measured gap by 0.7 eV on average."}, "notes": ["The least direct gap is taken within one spin.", "The remaining notes are on the crystal's structure and ground state.", "r²SCAN+U can choose the wrong magnetic order, or give one to a crystal that really has none."], "caution": "The crystal's structure or ground state is in some doubt; see the notes after the results.", "values": {"band_gap_eV": 4.13, "gap_type": "between opposite spins", "valence_top_at": "K", "conduction_bottom_at": "M", "least_direct_gap_eV": 4.14, "least_direct_gap_at": "K", "sizes_of_the_largest_moments_within_atomic_spheres_μB": {"Ce": 0.99}}, "structure": {"cell": {"a": 7.889, "c": 10.168}, "sites": [["Cs", "1a", 0, 0, 0], ["Cs", "2d", "1/3", "2/3", 0.3611], ["Li", "2d", "1/3", "2/3", 0.799], ["Ce", "1b", 0, 0, 0.5], ["Br", "2d", "1/3", "2/3", 0.0291], ["Br", "6i", 0.169, 0.831, 0.6714]], "relaxed_in": "r²SCAN+U (U = 1 eV on Ce)", "starting_structure": "a calculated one from the Alexandria database"}, "ground_state": {"method": "r²SCAN+U", "program": "dft", "energy_above_hull_meV_per_atom": 61, "band_gap_eV": 2.14, "magnetic_order": "ferromagnetic", "kind_of_order_is_decided_in_this_method": false}, "notes_on_the_results": {"notes": ["The valence top is in the minority spin, and the conduction bottom in the other.", "At their nearest, the two edges' k-points lie 0.27 Å⁻¹ apart.", "The remaining notes are on the crystal's structure and ground state.", "The magnetic order is undecided, since the lowest states are too close to rank with confidence. The spins lie 7.9 Å or more apart and hardly couple, so they would be paramagnetic at all but the lowest temperatures."]}, "run_times": {"this_property": ["HSE06 single point with band energies (14 atoms, 18 k-points, bands at 2 k-points, spin-polarised): 6.9 min on 16 vCPUs (Intel Xeon)."]}}